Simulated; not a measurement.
{"formula": "CuAlCl4", "space_group": "P-42c", "property": "point defect", "of": {"defect": "Cu vacancy"}, "method": {"name": "HSE06 supercell at one k-point, with the atoms held where r²SCAN left them after a search in PBEsol, and corrected for its size", "program": "VASP 6.6.1, with our DFT code for the band gap and the permittivities, and pydefect 0.10.1 for the correction", "known_error": "This sort of defect wasn't checked systematically, but donors' levels deeper than 0.1 eV were 0.3 eV from measured ones on average, and anion vacancies' 0.5 eV; it binds localised holes less deeply than our study in r²SCAN, by up to 2 eV in the widest gaps."}, "notes": ["Charges from +1 to −1 were calculated, in a supercell of 48 atoms whose images lie 10.9 Å apart. There, at one mean-value k-point, away from Γ, VASP relaxed six defect structures with PBEsol, and then, with r²SCAN, the best at each charge that the defect held. A relaxation stops, often at its first step in the second functional, once it is predicted to gain under 4 meV more in the first or 8 meV in the second, and that gain is counted. One that runs out of steps may have up to 50 meV left. The size correction (after Kumagai and Oba) uses a static permittivity of 4.1 to 5.4 by axis.", "The remaining notes are on the crystal's structure and ground state.", "r²SCAN puts Cu's and Ag's filled d levels too high, so such a compound's gap is typically 1 to 2 eV too narrow, and can close."], "caution": "Some of these results are doubtful; see the notes after them.", "structure": {"cell": {"a": 5.432, "c": 10.016}, "sites": [["Cu", "2e", 0, 0, 0], ["Al", "2b", 0.5, 0, 0.25], ["Cl", "8n", 0.2329, 0.2711, 0.6278]], "relaxed_in": "r²SCAN", "starting_structure": "a calculated one from the Materials Project"}, "values": {"host_band_gap_eV": 4.49, "stable_charges": [0, -1], "further_charges_may_be_stable": true, "transition_levels": [{"charges": "0/-1", "above_valence_band_eV": null, "below_conduction_band_eV": null}]}, "ground_state": {"method": "r²SCAN", "program": "our DFT code", "energy_above_hull_meV_per_atom": 0, "magnetic_order": "none"}, "notes_on_the_results": {"notes": ["VASP then ran HSE06 on two of the defect's structures and on the perfect cell, with the atoms held. Those are the states that were stable in r²SCAN or might become so, and the hybrid hasn't tested any other charge. The valence-band top is the perfect cell's highest level, moved by r²SCAN's step from its k-point to the true top, and the gap of 4.5 eV is HSE06's by our DFT code.", "As the Fermi level rises through the gap, the defect's charge goes from 0 to −1. (0/−1) isn't settled: at a charge of 0, the study in r²SCAN, with self-interaction taken out, traps its hole, and the hybrid binds it less than that study does, and by under 0.6 eV if at all, on a structure from that study. It isn't known whether the defect can turn positive.", "Counting from the valence-band top, the study from r²SCAN's energies, in the same gap, has (0/−1) at 1.28 eV. That study's energy at a charge of 0 isn't plain r²SCAN's, whose self-interaction tends to spread a carrier. The trapped hole's energy is taken from its orbital, as calculated in the same structure without that carrier.", "At a charge of −1, its 4 nearest Cl (at first 2.33 Å away) move about 0.05 Å outwards.", "In HSE06 some of the charge is in a band at a charge of 0, so that state is left out.", "With self-interaction taken out, the study in r²SCAN traps a hole 1.28 eV from the valence-band top, at a charge of 0. Methods can differ by half an eV or more on such a carrier, even on one structure.", "These further numbers aren't settled. A state at a charge of 0 isn't counted, since some of the charge is in a band. If it is counted, then by HSE06's own states, at 0 and −1, (0/−1) lies 0.45 eV above the valence-band top. The energy of so spread a hole depends on the cell. At its one k-point, the perfect crystal's highest filled level lies 0.05 eV below the valence-band top, and the hole gains up to 0.11 eV by exchange with itself.", "No starting structure put a second hole into the first one's distortion, so a state with two may lie lower than any here, which would deepen its level or add one.", "HSE06 often makes so wide a gap too narrow, by a few tenths of an eV or, in the widest, by over 2 eV, so levels may lie further from one edge or both than is given, and one just inside the true gap may be missed."]}, "run_times": {"this_property": ["Our DFT code, r²SCAN single point (12 atoms, 36 k-points): 6 s on 4 vCPUs (Intel Xeon 6975P-C).", "Our DFT code, HSE06 single point with band energies (12 atoms, 18 k-points, bands at 1 k-point): 29 s on 16 vCPUs (AMD EPYC).", "Our DFT code, r²SCAN single point with band energies (12 atoms, 64 k-points, bands at 4 k-points): 13 s on 4 vCPUs (AMD EPYC).", "Our DFT code, r²SCAN DFPT Γ-point phonons, permittivity and Born charges with their ground state (12 atoms, 36 k-points, further k-points of its own for the field's response): 62 s on 4 vCPUs (Intel Xeon 6975P-C).", "pydefect, finite-size charge corrections, 10 runs: 2 to 5 s each on 4 vCPUs, summing to 27 s.", "Its runs, timed or not, include those on the perfect crystal, and the semilocal search for the defect's structures."]}}